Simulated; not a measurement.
{"material": "P2₁3 RhSi(110) on Pa-3 PdAs₂(110)", "family": "joints between two conductors", "design": {"substrate": "PdAs2", "film": "RhSi", "fit": 1}, "method": "One abrupt interface between two stoichiometric slabs in vacuum, at 0 K, with the film strained to the substrate. Indices are on the axes of each space group's standard setting. Each crystal was relaxed beforehand in r²SCAN+rVV10 in VASP. The learned potential PET-MAD ranked its faces and endings, and with D3 chose the arrangement, and but for magnetic metals and some other magnets set the film's thinning and inner displacements and each slab's far face, which DFT holds as they are. r²SCAN+rVV10 in our DFT code (PAW, 480 eV, dipole correction) relaxed up to 6 Å on each side of the interface, and the same atoms of each slab alone, for up to three pairs of endings. The values are those of the pair with the highest work of separation less the cost of its two cuts, which is the potential's less what the bare slabs gain in DFT.", "check_against_measurements": {"summary": "The works were compared with published values for 30 pairs. The 6 pairs of solid elements, whose values rest on estimated surface energies, were 0.27 J/m² off (root mean square), but the 24 of a metal on a carbide, nitride or boride, mostly measured as liquid drops and then raised by 28% (the median by which the solid metals' calculated surface energies exceed their liquids' measured surface tensions), were 1.3 J/m² too high on average, and their differences hardly beat predicting none (1.15 against 1.26 J/m²). The work functions of 41 faces, nearly all of elements, were 0.31 eV off, and 0.11 eV too low on average. Works between other compounds, and the distance, are unchecked. About a fifth of the library was added after this comparison: most of its magnets, ordered alloys and semimetals, every crystal of over 24 atoms, and those with Pr, Nd or a noble gas.", "properties": {"work of separation": {"bar": "missed, with an error in a change of 1.18 J/m², against a bar of 0.45 and 1.44 for predicting no change", "least_change_taken_as_resolved": "1.45 J/m²"}, "contact potential": {"bar": "missed, with an error in a change of 0.41 eV, against a bar of 0.30 and 0.82 for predicting no change", "least_change_taken_as_resolved": "0.45 eV"}}}, "warnings": ["Nothing tests how far the two crystals would react in time, or whether this interface could be grown. Other faces, endings or oxygen contents can give very different values."], "caution": "Some of these results are doubtful; see the notes after them.", "substrate": {"formula": "PdAs2", "space_group": "Pa-3", "lattice_lengths_A": [6.01, 6.01, 6.01], "face": "(110)", "cells_in_the_ending": 1, "outer_planes_before_relaxing": "As, Pd₂As₂ at 1.0 Å, As₂ at 2.1 Å (the cut goes through a plane of As₂, and leaves it partly filled, with As)", "on_the_relaxed_bare_face": "each element's outermost atom lies at a depth of 0.0 Å for As and 1.1 Å for Pd", "bare_work_function_eV": 4.83}, "film": {"formula": "RhSi", "space_group": "P2_13", "lattice_lengths_A": [4.678, 4.678, 4.678], "face": "(110)", "cells_in_the_ending": 1, "outer_planes_before_relaxing": "Si, RhSi at 0.6 Å, Rh at 1.2 Å, Rh at 1.6 Å", "on_the_relaxed_bare_face": "each element's outermost atom lies at a depth of 0.0 Å for Si and 0.6 Å for Rh", "note": "The lattice lengths are the unstrained crystal's, and the bare levels the strained film's.", "bare_work_function_eV": 5.19}, "fit": "3 cells of RhSi(110) on 2 of PdAs₂(110), with [1-11] along [1-10], in 102.2 Å² and 168 atoms; the film is strained by +4.9% and +4.9% in the plane and −2.0% along its normal", "values": {"work_of_separation_J_per_m2": 2.06, "shortest_distance_across_A": 2.27, "contact_potential_eV": 0.35}, "standard_errors": {}, "definitions": {"work_of_separation_J_per_m2": "The energy to part the interface into two relaxed slabs, with the film still strained.", "shortest_distance_across_A": "The shortest distance between an atom of the substrate and one of the film.", "contact_potential_eV": "The film's work function less the substrate's, on the bare faces that join."}, "search": ["the learned potential PET-MAD, with D3's dispersion, relaxed 32 placings, and has a work of separation of 2.25 J/m² for this one", "PdAs₂ ends, before relaxing and in one cell of its face, in As, Pd₂As₂ at 1.0 Å, As₂ at 2.1 Å (the cut goes through a plane of As₂, and leaves it partly filled, with As)", "RhSi ends, before relaxing and in one cell of its face, in Si, RhSi at 0.6 Å, Rh at 1.2 Å, Rh at 1.6 Å", "RhSi is chiral, and the search may have laid it in either hand"], "other_endings": [], "bonding": "shortest distance across 2.27 Å (Si–Pd, the film's atom first); contacts within 1.17 times their covalent radii and 0.7 Å of both atoms' shortest: Si–Pd 3.9 per nm² at 2.27–2.59 Å, Si–As 2.9 per nm² at 2.28–2.42 Å, Rh–As 8.8 per nm² at 2.42–2.92 Å, Rh–Pd 2.9 per nm² at 2.84–3.00 Å", "structure": {"cell_A": [[0.0, 8.499, 0.0], [-12.02, 0.0, 0.0], [0.0, 0.0, 38.4]], "symbols": "As Pd Pd As As As As Pd Pd As As As As Pd Pd As As As As Pd Pd As As As As Pd Pd As As As As Pd Pd As As As As Pd Pd As As As As Pd Pd As As As As Pd Pd As As As As Pd Pd As As As As Pd Pd As As As As Pd Pd As As As Si Rh Si Rh Rh Rh Si Si Si Rh Si Rh Rh Rh Si Si Si Rh Si Rh Rh Rh Si Si Si Rh Si Rh Rh Rh Si Si Si Rh Si Rh Rh Rh Si Si Si Rh Si Rh Rh Rh Si Si Si Rh Si Rh Rh Rh Si Si Si Rh Si Rh Rh Rh Si Si Si Rh Si Rh Rh Rh Si Si Si Rh Si Rh Rh Rh Si Si Si Rh Si Rh Rh Rh Si Si Si Rh Si Rh Rh Rh Si Si", "substrate_atoms": 72, "positions_from_the_learned_potential_A": [[-0.75, 7.33, 6.51], [-3.08, 2.12, 7.54], [-2.89, 6.63, 7.52], [-0.82, 1.12, 7.52], [-5.28, 3.03, 7.25], [-5.27, 6.44, 8.25], [-2.29, 4.35, 8.32], [-6.01, 0.0, 9.63], [-6.01, 4.25, 9.39], [-3.76, 0.97, 9.54], [-2.29, 7.57, 9.65], [-3.66, 4.26, 10.37], [-0.69, 2.18, 10.65], [-3.01, 6.34, 11.66], [-3.0, 2.15, 11.63], [-0.7, 5.34, 11.6], [-5.31, 7.3, 11.67], [-5.31, 2.12, 12.64], [-2.31, 0.0, 12.79], [-6.01, 4.24, 13.77], [-6.01, 8.49, 13.78], [-3.7, 5.2, 13.78], [-2.32, 3.23, 13.8], [-3.7, 8.49, 14.76], [-0.69, 6.34, 14.9], [-3.03, 2.11, 15.94], [-2.99, 6.36, 15.89], [-0.7, 1.14, 15.89], [-5.34, 3.07, 15.89], [-5.28, 6.38, 16.84], [-2.39, 4.21, 17.12], [-5.95, 8.39, 18.12], [-6.07, 4.31, 17.91], [-3.72, 0.97, 18.15], [-2.16, 7.6, 17.94], [-3.93, 3.96, 19.03], [-6.76, 7.33, 6.51], [-9.09, 2.12, 7.54], [-8.9, 6.63, 7.52], [-6.83, 1.12, 7.52], [-11.29, 3.03, 7.25], [-11.28, 6.44, 8.25], [-8.3, 4.35, 8.32], [-12.02, 0.0, 9.63], [-0.0, 4.25, 9.39], [-9.77, 0.97, 9.54], [-8.3, 7.57, 9.65], [-9.67, 4.26, 10.37], [-6.7, 2.18, 10.65], [-9.02, 6.34, 11.66], [-9.01, 2.15, 11.63], [-6.71, 5.34, 11.6], [-11.32, 7.3, 11.67], [-11.32, 2.12, 12.64], [-8.32, 0.0, 12.79], [-0.01, 4.23, 13.76], [-12.02, 8.49, 13.76], [-9.72, 5.23, 13.79], [-8.32, 3.25, 13.77], [-9.72, 8.49, 14.76], [-6.72, 6.39, 14.9], [-9.0, 2.13, 15.88], [-9.02, 6.37, 15.92], [-6.71, 1.09, 15.97], [-11.36, 3.1, 15.9], [-11.33, 6.27, 16.89], [-8.32, 4.27, 16.96], [-11.9, 8.44, 17.91], [-0.19, 4.13, 18.08], [-9.47, 0.99, 18.06], [-8.2, 7.44, 18.27], [-9.95, 4.12, 18.77], [-7.91, 0.93, 31.89], [-1.51, 4.64, 31.34], [-11.19, 3.67, 31.2], [-8.87, 4.6, 30.64], [-9.73, 1.82, 30.58], [-11.38, 5.79, 29.77], [-7.36, 2.8, 30.1], [-1.1, 3.69, 29.25], [-10.02, 3.63, 28.82], [-11.32, 1.57, 28.22], [-9.03, 0.88, 28.25], [-6.83, 1.57, 27.41], [-11.87, 4.43, 27.38], [-9.34, 3.03, 26.64], [-9.32, 5.46, 26.62], [-11.02, 0.72, 26.04], [-8.05, 0.77, 25.59], [-1.31, 4.43, 24.99], [-11.05, 3.63, 25.01], [-8.86, 4.41, 24.21], [-9.84, 1.62, 24.22], [-11.35, 5.88, 23.46], [-7.33, 2.6, 23.41], [-0.99, 3.63, 22.78], [-9.95, 3.65, 22.25], [-11.45, 1.8, 21.9], [-9.01, 0.65, 21.82], [-6.49, 1.61, 21.19], [-11.8, 4.57, 20.99], [-9.14, 2.38, 20.25], [-9.39, 5.61, 20.39], [-11.02, 0.78, 19.9], [-3.9, 3.76, 31.89], [-9.52, 7.47, 31.34], [-7.18, 6.51, 31.2], [-4.87, 7.43, 30.64], [-5.73, 4.65, 30.58], [-7.37, 0.12, 29.77], [-3.36, 5.63, 30.1], [-9.11, 6.52, 29.25], [-6.01, 6.46, 28.82], [-7.31, 4.41, 28.22], [-5.03, 3.71, 28.25], [-2.83, 4.4, 27.41], [-7.86, 7.27, 27.38], [-5.34, 5.86, 26.64], [-5.32, 8.29, 26.62], [-7.02, 3.56, 26.04], [-4.04, 3.6, 25.59], [-9.33, 7.27, 24.99], [-7.04, 6.47, 25.01], [-4.83, 7.21, 24.22], [-5.87, 4.43, 24.16], [-7.33, 0.15, 23.44], [-3.24, 5.49, 23.41], [-8.98, 6.43, 22.83], [-6.08, 6.36, 22.39], [-7.52, 4.39, 21.71], [-5.06, 3.62, 21.7], [-2.69, 4.67, 21.18], [-7.78, 7.26, 20.92], [-5.21, 5.82, 20.25], [-5.3, 8.25, 20.41], [-7.08, 3.26, 19.65], [-11.92, 6.59, 31.89], [-5.52, 1.8, 31.34], [-3.17, 0.84, 31.2], [-0.86, 1.77, 30.64], [-1.72, 7.48, 30.58], [-3.37, 2.96, 29.77], [-11.37, 8.46, 30.1], [-5.1, 0.85, 29.25], [-2.01, 0.8, 28.82], [-3.3, 7.24, 28.22], [-1.02, 6.54, 28.25], [-10.84, 7.23, 27.41], [-3.85, 1.6, 27.38], [-1.33, 0.2, 26.64], [-1.31, 2.63, 26.62], [-3.01, 6.39, 26.04], [-0.04, 6.44, 25.59], [-5.32, 1.6, 24.99], [-3.03, 0.8, 25.01], [-0.84, 1.6, 24.26], [-1.86, 7.3, 24.2], [-3.38, 2.96, 23.34], [-11.34, 8.34, 23.45], [-4.89, 0.82, 22.8], [-2.12, 1.0, 22.36], [-3.48, 7.55, 21.88], [-0.99, 6.54, 21.71], [-10.71, 7.4, 21.24], [-3.54, 1.96, 20.43], [-1.29, 0.13, 20.39], [-1.16, 2.76, 20.06], [-2.91, 6.55, 19.86]], "relaxed_positions_A": [[-0.75, 7.33, 6.51], [-3.08, 2.12, 7.54], [-2.89, 6.63, 7.52], [-0.82, 1.12, 7.52], [-5.28, 3.03, 7.25], [-5.27, 6.44, 8.25], [-2.29, 4.35, 8.32], [-6.01, 0.0, 9.63], [-6.01, 4.25, 9.39], [-3.76, 0.97, 9.54], [-2.29, 7.57, 9.65], [-3.66, 4.26, 10.37], [-0.69, 2.18, 10.65], [-3.01, 6.34, 11.66], [-3.0, 2.15, 11.63], [-0.7, 5.34, 11.6], [-5.31, 7.3, 11.67], [-5.31, 2.12, 12.64], [-2.31, 0.0, 12.79], [-6.02, 4.24, 13.76], [-6.01, 8.49, 13.78], [-3.72, 5.2, 13.77], [-2.32, 3.24, 13.79], [-3.71, 8.48, 14.75], [-0.68, 6.35, 14.9], [-3.03, 2.1, 15.93], [-3.0, 6.35, 15.87], [-0.71, 1.16, 15.89], [-5.34, 3.07, 15.87], [-5.27, 6.36, 16.85], [-2.4, 4.21, 17.11], [-5.97, 8.35, 18.14], [-6.08, 4.29, 17.9], [-3.73, 0.95, 18.12], [-2.18, 7.59, 17.94], [-3.95, 3.96, 19.02], [-6.76, 7.33, 6.51], [-9.09, 2.12, 7.54], [-8.9, 6.63, 7.52], [-6.83, 1.12, 7.52], [-11.29, 3.03, 7.25], [-11.28, 6.44, 8.25], [-8.3, 4.35, 8.32], [-12.02, 0.0, 9.63], [-0.0, 4.25, 9.39], [-9.77, 0.97, 9.54], [-8.3, 7.57, 9.65], [-9.67, 4.26, 10.37], [-6.7, 2.18, 10.65], [-9.02, 6.34, 11.66], [-9.01, 2.15, 11.63], [-6.71, 5.34, 11.6], [-11.32, 7.3, 11.67], [-11.32, 2.12, 12.64], [-8.32, 0.0, 12.79], [-0.02, 4.24, 13.75], [-12.02, 8.49, 13.77], [-9.73, 5.22, 13.78], [-8.32, 3.25, 13.77], [-9.73, 8.49, 14.76], [-6.72, 6.39, 14.9], [-9.02, 2.13, 15.87], [-9.04, 6.36, 15.91], [-6.73, 1.1, 15.98], [-11.37, 3.12, 15.88], [-11.32, 6.26, 16.91], [-8.35, 4.26, 16.97], [-11.9, 8.46, 17.9], [-0.2, 4.13, 18.05], [-9.49, 0.99, 18.04], [-8.23, 7.42, 18.25], [-9.95, 4.08, 18.76], [-7.9, 0.92, 31.88], [-1.51, 4.63, 31.33], [-11.18, 3.67, 31.19], [-8.87, 4.59, 30.63], [-9.73, 1.81, 30.57], [-11.37, 5.78, 29.76], [-7.36, 2.79, 30.09], [-1.09, 3.68, 29.24], [-10.01, 3.62, 28.81], [-11.31, 1.56, 28.21], [-9.03, 0.87, 28.24], [-6.83, 1.56, 27.4], [-11.86, 4.43, 27.37], [-9.34, 3.02, 26.63], [-9.32, 5.45, 26.61], [-11.02, 0.72, 26.03], [-8.05, 0.76, 25.58], [-1.31, 4.42, 24.98], [-11.04, 3.62, 25.0], [-8.8, 4.4, 24.23], [-9.8, 1.61, 24.18], [-11.33, 5.84, 23.46], [-7.32, 2.56, 23.42], [-0.99, 3.62, 22.77], [-9.94, 3.61, 22.27], [-11.47, 1.8, 21.88], [-8.96, 0.6, 21.79], [-6.49, 1.55, 21.18], [-11.77, 4.54, 20.99], [-9.14, 2.34, 20.23], [-9.38, 5.51, 20.45], [-11.02, 0.73, 19.9], [-3.9, 3.75, 31.88], [-9.52, 7.46, 31.33], [-7.18, 6.5, 31.19], [-4.86, 7.42, 30.63], [-5.72, 4.64, 30.57], [-7.37, 0.12, 29.76], [-3.35, 5.62, 30.09], [-9.11, 6.51, 29.24], [-6.01, 6.45, 28.81], [-7.31, 4.4, 28.21], [-5.02, 3.7, 28.24], [-2.82, 4.39, 27.4], [-7.86, 7.26, 27.37], [-5.33, 5.85, 26.63], [-5.31, 8.28, 26.61], [-7.01, 3.55, 26.03], [-4.04, 3.6, 25.58], [-9.32, 7.26, 24.98], [-7.04, 6.46, 25.0], [-4.77, 7.21, 24.23], [-5.84, 4.42, 24.13], [-7.3, 0.08, 23.42], [-3.24, 5.48, 23.4], [-8.97, 6.42, 22.83], [-6.06, 6.32, 22.38], [-7.51, 4.33, 21.7], [-5.04, 3.56, 21.71], [-2.67, 4.63, 21.18], [-7.78, 7.2, 20.88], [-5.19, 5.87, 20.22], [-5.23, 8.26, 20.42], [-7.06, 3.19, 19.63], [-11.91, 6.58, 31.88], [-5.51, 1.8, 31.33], [-3.17, 0.83, 31.19], [-0.85, 1.76, 30.63], [-1.71, 7.47, 30.57], [-3.36, 2.95, 29.76], [-11.37, 8.45, 30.09], [-5.1, 0.85, 29.24], [-2.0, 0.79, 28.81], [-3.3, 7.23, 28.21], [-1.02, 6.54, 28.24], [-10.84, 7.23, 27.4], [-3.85, 1.59, 27.37], [-1.32, 0.19, 26.63], [-1.31, 2.62, 26.61], [-3.01, 6.38, 26.03], [-0.03, 6.43, 25.58], [-5.32, 1.59, 24.98], [-3.03, 0.79, 25.0], [-0.78, 1.6, 24.29], [-1.82, 7.3, 24.18], [-3.36, 2.91, 23.32], [-11.31, 8.31, 23.44], [-4.88, 0.81, 22.8], [-2.05, 1.0, 22.36], [-3.44, 7.59, 21.88], [-0.97, 6.5, 21.72], [-10.69, 7.36, 21.23], [-3.49, 1.95, 20.38], [-1.27, 0.07, 20.38], [-1.14, 2.74, 20.02], [-2.86, 6.54, 19.89]], "largest_force_eV_per_A": 0.022}, "notes_on_the_results": {"warnings": ["In the joined cell, through much of the slab of RhSi, some distances between neighbours have changed by about 0.3 Å beyond any strain, so it may no longer have the structure that is named."]}, "run_times": ["structure search with the learned potential PET-MAD and D3 (168 atoms): 343 s on 16 vCPUs (AMD EPYC).", "r²SCAN+rVV10 relaxation of a slab in our DFT code, 3 runs (72 to 168 atoms): 145 to 580 s each on 16 vCPUs (Intel Xeon).", "r²SCAN+rVV10 single point of a slab in our DFT code (168 atoms): 423 s on 60 vCPUs (Intel Xeon).", "r²SCAN+rVV10 single point of a slab in our DFT code, 2 runs (72 to 96 atoms): 171 to 441 s each on 16 vCPUs (Intel Xeon)."]}